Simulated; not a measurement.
{"material": "amorphous SiO₂/largely crystalline HfO₂ with an oxide layer of 50% Lu and 50% Nb, at 3.6×10¹⁴ cations/cm²", "family": "thinner and thicker dipole layers between amorphous silica and largely crystalline hafnia", "design": {"dopant": "Lu", "codopant": "Nb", "share": 50, "cations": 4}, "added_cations_1e14_per_cm2": {"Lu": 1.81, "Nb": 1.81}, "method": "Learned potentials made this structure. NEP89 quenched the two films, and PET-MAD relaxed them, and then, with every mass set to 25 u, melted the middle of the stack at 5000 K, held it at 3200 K for 4.5 ps, cooled it to 1400 K in 9 ps and then to 100 K, and relaxed it. r²SCAN at 500 eV (PAW, Γ point, dipole correction) then relaxed it for up to 12 steps, towards 0.12 eV/Å. Atoms tagged 0 stayed where the potentials put them, and those tagged 2 moved as one body. The undoped stacks' and crystalline oxides' values were calculated beforehand in the DFT code, with the same PAW files. A threshold shift is the vacuum step of a blank, which is the same stack with a layer of HfO₂, less this stack's. The blank's layer has as many cations as this one. What HSE06 adds to the blank is taken from a blank with eight. No cell was tested for whether bonds still join the silica to the hafnia.", "check_against_measurements": "At this dose the method failed its check. With La, Al and Y, mean shifts from the blank were 0.165 V off, where predicting no shift gives 0.166, though the three came out in the measured order. From the stack with no layer, which wasn't the check's zero, they were 0.05 V off. The measured values were interpolated or scaled from other doses, and the other elements and quantities are unchecked at this one. No measured shift was compared for Lu. No measured shift was compared for Nb.", "limits": "There is no silicon channel, gate metal or fixed charge, and the layer was put at the interface by hand. The potentials have no explicit long-range electrostatics. PET-MAD's energies favour large dipoles more than r²SCAN's do, so it probably exaggerates differences between layers. The slab's free faces can set its gap. The melt's height is fixed by an assumed volume for each oxide, which the added thickness mostly repeats.", "note": "This is one small glass. Its step scatters from glass to glass by 0.6 to 1.2 V, depending on the layer, so only the mean of many is a prediction. A state's shares are as the DFT code divides it among the atoms, and another division would give other shares.", "zero_of_the_shifts": "The blank only adds HfO₂ to HfO₂, which should shift nothing, yet its vacuum step lies 0.21 ± 0.05 V from that of the stack with no layer, for an unknown cause. So the zero of these shifts is unsure by about that much, and those from the blank were mostly more negative than the measured ones. This layer's mean shift is negative from the blank and positive from the stack with no layer, so the calculation doesn't show which way it moves a threshold.", "threshold_shift_of_all_cells_V": {"mean": -0.045, "standard_error": 0.076, "cells": 127, "mean_from_the_stack_with_no_layer": 0.175}, "r2SCAN": {"vacuum_step_hafnia_less_silica_eV": -1.923, "slab_gap_eV": 2.996, "highest_filled_state_shares": {"Si": 0.03, "O": 0.93, "Hf": 0.0, "Nb": 0.0, "Lu": 0.04}, "lowest_empty_state_shares": {"Si": 0.01, "O": 0.31, "Hf": 0.06, "Nb": 0.62, "Lu": 0.0}, "threshold_shift_V": 0.567, "largest_force_left_eV_per_angstrom": 0.081, "dopants": {"Lu": {"effective_coordination_number": 5.09, "oxygen_bond_angstrom": 2.207, "share_of_its_oxygens_on_Si": 0.67, "share_of_its_oxygens_on_Hf": 0.56}, "Nb": {"effective_coordination_number": 4.74, "oxygen_bond_angstrom": 1.943, "share_of_its_oxygens_on_Si": 0.25, "share_of_its_oxygens_on_Hf": 0.5}}, "Si_O_Si_bridges": 37, "oxygens_on_one_Si": 22, "O_O_bonds": 0}, "structure_from_the_learned_potentials": {"cell_angstrom": [10.5, 10.5, 28.0], "elements": "Si Si O O O O Si Si O Si Si Si O O Si O O O O O Si Si Si O Si Si O O Si Si O Si O O O O O Si Si O O O O O O O O O O O Si O Si O O O Si O O O Si O O O O O O O O Si Si O O O O O O O O Hf Hf O Hf Hf O O Hf O O Hf Hf O O O Hf O O O O O O O Hf O O Hf Hf Hf Hf O O Hf Hf O O O Hf Hf O O O O O O Hf O O Hf Hf O O O O Hf O O Hf O O O Hf O Hf O O O O O Nb Lu O Nb Lu O O O", "tags": "010100010111011111010101011000001110111100011011101101011010000110011010122222112222222112211212121211111112222112212221112122121212211111221111111111111111", "positions_angstrom": [[0.085, 1.847, 6.333], [1.158, 8.296, 9.494], [5.733, 1.923, 8.995], [9.538, 0.965, 13.092], [9.48, 2.924, 5.702], [9.494, 8.159, 6.273], [8.336, 3.964, 6.328], [7.282, 8.36, 15.414], [6.788, 7.422, 6.043], [2.951, 2.439, 11.32], [6.817, 1.753, 10.211], [3.185, 8.288, 12.0], [6.843, 3.628, 5.754], [7.44, 8.11, 17.076], [5.879, 7.357, 10.877], [3.985, 1.32, 11.766], [7.414, 7.913, 10.713], [8.264, 9.522, 14.775], [8.656, 5.58, 6.224], [9.532, 3.89, 15.244], [0.212, 9.227, 6.624], [0.486, 1.722, 12.715], [4.4, 2.756, 8.6], [6.412, 4.148, 13.642], [8.275, 7.118, 6.705], [8.652, 7.281, 9.83], [2.111, 8.746, 10.819], [4.267, 8.167, 5.262], [3.259, 9.254, 6.012], [3.869, 7.798, 8.38], [1.657, 8.867, 5.9], [5.261, 3.991, 6.015], [4.433, 3.522, 16.89], [8.417, 4.675, 12.373], [1.561, 2.718, 15.509], [4.216, 2.88, 5.39], [1.4, 1.744, 11.335], [4.18, 2.432, 18.078], [0.723, 7.039, 15.609], [3.45, 3.09, 9.877], [1.594, 2.156, 5.784], [10.28, 0.24, 6.137], [2.362, 7.375, 8.808], [4.966, 7.619, 9.562], [1.466, 0.802, 13.693], [8.092, 7.309, 8.325], [8.297, 1.66, 9.494], [8.678, 5.714, 10.136], [6.664, 3.217, 11.043], [3.715, 9.208, 7.582], [6.76, 4.451, 12.043], [10.193, 7.803, 10.083], [5.203, 6.975, 5.941], [1.196, 8.176, 14.579], [8.313, 3.641, 7.909], [6.578, 0.526, 11.18], [8.5, 0.618, 14.356], [0.012, 2.103, 7.934], [0.357, 5.528, 11.636], [4.516, 6.73, 7.38], [3.172, 1.799, 6.061], [5.078, 5.465, 5.315], [3.427, 1.845, 7.672], [6.031, 5.814, 11.466], [9.889, 3.523, 10.135], [3.462, 0.288, 5.504], [4.916, 3.97, 7.627], [1.006, 0.622, 16.61], [3.357, 9.335, 13.236], [9.313, 2.744, 8.803], [9.555, 4.777, 11.102], [0.502, 9.185, 8.242], [0.881, 5.665, 14.779], [4.286, 4.34, 20.926], [1.81, 2.584, 22.683], [4.619, 6.09, 22.737], [9.868, 2.582, 22.738], [1.81, 6.087, 22.684], [2.812, 6.883, 12.748], [3.859, 5.562, 17.161], [3.176, 9.586, 21.21], [7.059, 9.588, 22.682], [5.764, 7.836, 22.312], [0.512, 4.332, 22.313], [4.286, 0.838, 20.927], [1.758, 7.837, 20.725], [0.511, 7.833, 22.312], [7.001, 1.184, 14.019], [0.558, 9.236, 18.463], [0.514, 0.833, 22.313], [8.427, 9.585, 21.21], [0.486, 2.413, 18.312], [9.101, 1.361, 15.727], [9.538, 0.834, 20.925], [4.825, 9.81, 16.956], [7.009, 7.833, 20.725], [7.574, 6.903, 14.742], [1.81, 9.585, 22.683], [7.128, 4.136, 16.334], [7.06, 6.088, 22.685], [3.107, 9.629, 15.87], [4.189, 1.366, 14.656], [0.888, 4.562, 18.739], [9.862, 7.32, 16.405], [5.756, 9.645, 18.76], [6.257, 7.571, 18.682], [9.476, 7.945, 18.26], [3.175, 6.089, 21.211], [5.761, 0.836, 22.313], [4.618, 9.586, 22.737], [7.056, 2.585, 22.682], [1.569, 4.927, 13.046], [7.986, 4.968, 14.711], [9.869, 6.083, 22.735], [1.759, 4.336, 20.727], [4.924, 8.29, 11.847], [8.425, 2.583, 21.212], [8.426, 6.084, 21.21], [4.616, 2.589, 22.739], [2.939, 2.582, 19.115], [2.049, 7.18, 16.659], [2.998, 9.652, 19.082], [9.536, 4.332, 20.927], [3.56, 1.062, 17.339], [3.176, 2.588, 21.21], [7.008, 0.835, 20.726], [8.135, 2.519, 19.04], [5.761, 4.337, 22.314], [7.572, 4.38, 18.347], [7.006, 4.337, 20.727], [5.774, 5.63, 18.238], [1.759, 0.838, 20.726], [9.537, 7.835, 20.923], [3.165, 7.897, 14.756], [4.064, 6.181, 15.318], [0.398, 6.571, 18.83], [7.067, 0.777, 18.648], [5.709, 8.884, 15.276], [4.287, 7.838, 20.924], [9.868, 9.583, 22.737], [1.653, 0.66, 18.508], [9.564, 4.325, 17.741], [2.152, 7.856, 18.606], [6.282, 0.781, 16.754], [0.368, 3.281, 13.077], [2.953, 3.714, 12.346], [5.58, 2.247, 18.826], [4.431, 7.786, 17.647], [10.393, 2.655, 16.391], [5.28, 0.155, 12.77], [8.153, 6.334, 19.025], [2.416, 0.944, 15.239], [5.869, 2.485, 15.351], [2.04, 4.609, 17.257], [8.382, 9.598, 19.075], [3.021, 6.079, 19.122]]}, "structure_after_r2SCAN": {"cell_angstrom": [10.5, 10.5, 28.0], "elements": "Si Si O O O O Si Si O Si Si Si O O Si O O O O O Si Si Si O Si Si O O Si Si O Si O O O O O Si Si O O O O O O O O O O O Si O Si O O O Si O O O Si O O O O O O O O Si Si O O O O O O O O Hf Hf O Hf Hf O O Hf O O Hf Hf O O O Hf O O O O O O O Hf O O Hf Hf Hf Hf O O Hf Hf O O O Hf Hf O O O O O O Hf O O Hf Hf O O O O Hf O O Hf O O O Hf O Hf O O O O O Nb Lu O Nb Lu O O O", "tags": "010100010111011111010101011000001110111100011011101101011010000110011010122222112222222112211212121211111112222112212221112122121212211111221111111111111111", "positions_angstrom": [[0.085, 1.847, 6.333], [1.173, 8.328, 9.473], [5.733, 1.923, 8.995], [9.543, 1.246, 12.848], [9.48, 2.924, 5.702], [9.494, 8.159, 6.273], [8.336, 3.964, 6.328], [7.274, 8.805, 15.162], [6.788, 7.422, 6.043], [2.996, 2.663, 11.285], [6.838, 1.78, 10.19], [3.234, 8.441, 11.868], [6.843, 3.628, 5.754], [7.359, 8.628, 16.827], [5.918, 7.434, 10.807], [4.049, 1.586, 11.774], [7.467, 7.954, 10.708], [8.302, 9.924, 14.549], [8.656, 5.58, 6.224], [9.506, 4.304, 15.052], [0.212, 9.227, 6.624], [0.478, 2.007, 12.512], [4.4, 2.756, 8.6], [6.412, 4.449, 13.51], [8.275, 7.118, 6.705], [8.695, 7.313, 9.811], [2.165, 8.899, 10.701], [4.267, 8.167, 5.262], [3.259, 9.254, 6.012], [3.869, 7.798, 8.38], [1.657, 8.867, 5.9], [5.261, 3.991, 6.015], [4.401, 3.998, 16.658], [8.452, 4.847, 12.3], [1.604, 3.212, 15.241], [4.216, 2.88, 5.39], [1.458, 1.984, 11.198], [4.155, 2.919, 17.851], [0.608, 7.517, 15.372], [3.492, 3.256, 9.837], [1.594, 2.156, 5.784], [10.28, 0.24, 6.137], [2.362, 7.375, 8.808], [5.014, 7.735, 9.508], [1.466, 1.151, 13.545], [8.092, 7.309, 8.325], [8.311, 1.652, 9.485], [8.761, 5.737, 10.063], [6.749, 3.258, 11.009], [3.715, 9.208, 7.582], [6.816, 4.567, 11.902], [10.217, 7.858, 10.092], [5.203, 6.975, 5.941], [1.114, 8.634, 14.338], [8.313, 3.641, 7.909], [6.591, 0.56, 11.17], [8.529, 1.011, 14.136], [0.012, 2.103, 7.934], [0.45, 5.673, 11.476], [4.516, 6.73, 7.38], [3.172, 1.799, 6.061], [5.078, 5.465, 5.315], [3.427, 1.845, 7.672], [6.048, 5.863, 11.279], [9.897, 3.531, 10.129], [3.462, 0.288, 5.504], [4.916, 3.97, 7.627], [1.015, 1.133, 16.399], [3.38, 9.586, 13.022], [9.313, 2.744, 8.803], [9.649, 4.832, 11.056], [0.502, 9.185, 8.242], [0.704, 6.123, 14.575], [4.241, 4.884, 20.69], [1.764, 3.129, 22.448], [4.573, 6.634, 22.502], [9.823, 3.127, 22.503], [1.764, 6.631, 22.449], [2.736, 7.108, 12.668], [3.84, 6.024, 16.974], [3.13, 10.131, 20.975], [7.013, 10.132, 22.447], [5.718, 8.38, 22.077], [0.467, 4.876, 22.078], [4.241, 1.382, 20.691], [1.713, 8.382, 20.49], [0.466, 8.377, 22.077], [7.043, 1.611, 13.848], [0.518, 9.771, 18.228], [0.469, 1.377, 22.078], [8.381, 10.13, 20.975], [0.455, 2.92, 18.076], [9.182, 1.769, 15.472], [9.493, 1.378, 20.69], [4.842, 10.328, 16.649], [6.963, 8.377, 20.49], [7.54, 7.335, 14.514], [1.764, 10.129, 22.448], [7.118, 4.607, 16.123], [7.015, 6.632, 22.45], [3.063, 10.067, 15.684], [4.26, 1.678, 14.574], [0.824, 5.095, 18.513], [9.775, 7.85, 16.191], [5.709, 10.173, 18.489], [6.201, 8.109, 18.445], [9.43, 8.473, 18.045], [3.13, 6.633, 20.976], [5.716, 1.38, 22.078], [4.572, 10.13, 22.502], [7.011, 3.129, 22.447], [1.584, 5.207, 12.979], [7.993, 5.399, 14.484], [9.824, 6.628, 22.5], [1.713, 4.88, 20.492], [4.945, 8.302, 11.809], [8.38, 3.127, 20.976], [8.38, 6.628, 20.975], [4.57, 3.134, 22.503], [2.916, 3.105, 18.881], [1.941, 7.651, 16.428], [2.954, 10.168, 18.868], [9.491, 4.876, 20.691], [3.544, 1.54, 17.136], [3.13, 3.132, 20.975], [6.963, 1.379, 20.491], [8.104, 3.047, 18.809], [5.715, 4.881, 22.079], [7.56, 4.907, 18.106], [6.96, 4.882, 20.492], [5.746, 6.153, 18.005], [1.713, 1.382, 20.49], [9.491, 8.379, 20.688], [3.065, 8.304, 14.606], [4.006, 6.605, 15.139], [0.36, 7.107, 18.606], [7.041, 1.3, 18.413], [5.734, 9.409, 14.941], [4.242, 8.382, 20.689], [9.823, 10.128, 22.502], [1.624, 1.165, 18.307], [9.527, 4.867, 17.526], [2.107, 8.382, 18.349], [6.326, 1.286, 16.526], [0.298, 3.561, 12.873], [2.947, 3.942, 12.314], [5.548, 2.743, 18.602], [4.401, 8.315, 17.364], [10.425, 3.104, 16.15], [5.311, 0.366, 12.788], [8.106, 6.884, 18.796], [2.426, 1.405, 15.056], [5.892, 2.95, 15.127], [1.994, 5.094, 17.056], [8.333, 10.119, 18.843], [3.002, 6.631, 18.891]]}, "run_times": ["melt and quench of 2 cells with the learned potential PET-MAD, 64 runs (156 atoms): 2,317 to 8,830 s each on 4 vCPUs (AMD EPYC, Intel Xeon).", "r²SCAN relaxation, 128 runs (156 atoms): 82 to 700 s each on 16 vCPUs (AMD EPYC, Intel Xeon).", "HSE06 single point, 4 runs (156 atoms): 394 to 645 s each on 16 vCPUs (AMD EPYC, Intel Xeon)."]}